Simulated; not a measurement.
{"formula": "La2Ni2O5", "space_group": "C2/c", "property": "shifts of the vibrations at Γ with pressure", "method": {"name": "harmonic modes at Γ, from force constants by displacements in r²SCAN+U, in cells with 2% less and more volume, with the shape and atoms relaxed, in the same magnetic order", "program": "The DFT code, with our own scripts for the modes and their slopes", "known_error": "We haven't tested a magnet's slopes against measurement, but in 14 insulators without moments, half of 62 measured slopes, all under 10 cm⁻¹ per GPa, were met within 0.4."}, "notes": ["A Grüneisen parameter is −d ln ν/d ln V, and a slope is that times the frequency over the bulk modulus, both at zero pressure and 0 K.", "In our tests, two codes' Grüneisen parameters differed by up to 0.15 for lines above 170 cm⁻¹, and mostly by up to 0.4 for those from 90 to 150, and none under 90 was compared. For a line near 90 cm⁻¹ that pressure softens fast, they were −5.9 and −4.4.", "Polar modes are taken at their transverse frequencies.", "The cell's angles change too, so the axes' changes needn't add up to the volume's.", "The remaining notes are on the crystal's structure and ground state.", "In our tests on oxides of divalent Mn or Ni, the gap in r²SCAN with a U was mostly too narrow, by up to 1.8 eV.", "r²SCAN+U can choose the wrong magnetic order, or give one to a crystal that really has none."], "caution": "The crystal's structure or ground state is in some doubt; see the notes after the results.", "structure": {"cell": {"a": 7.837, "b": 7.805, "c": 7.513, "beta": 94.45}, "sites": [["La", "8f", 0.2483, 0.238, 0.2493], ["Ni", "4a", 0, 0, 0], ["Ni", "4b", 0, 0.5, 0], ["O", "4e", 0, 0.5561, 0.25], ["O", "8f", 0.0316, 0.2329, 0.4563], ["O", "8f", 0.2317, 0.0364, 0.9752]], "relaxed_in": "r²SCAN+U (U = 2.4 eV on Ni)", "starting_structure": "a calculated one from the Materials Project"}, "values": {"highest_mode_slope_cm-1_per_GPa": 7.6, "highest_mode_gruneisen_parameter": 1.49, "least_gruneisen_parameter_of_modes_from_50_cm-1": -1.8, "modes": [{"frequency_cm-1": 64, "symmetry": "Au", "allowed_in": "infrared", "gruneisen_parameter": 1.0, "slope_cm-1_per_GPa": 0.5, "kinetic_energy_and_motion": "La 93%"}, {"frequency_cm-1": 77, "symmetry": "Bg", "allowed_in": "Raman", "gruneisen_parameter": -1.8, "slope_cm-1_per_GPa": -1.0, "kinetic_energy_and_motion": "La 85%"}, {"frequency_cm-1": 79, "symmetry": "Ag", "allowed_in": "Raman", "gruneisen_parameter": 0.1, "slope_cm-1_per_GPa": 0.1, "kinetic_energy_and_motion": "La 93%"}, {"frequency_cm-1": 110, "symmetry": "Bu", "allowed_in": "infrared", "gruneisen_parameter": 2.1, "slope_cm-1_per_GPa": 1.8, "kinetic_energy_and_motion": "La 65%, Ni 22%"}, {"frequency_cm-1": 112, "symmetry": "Bg", "allowed_in": "Raman", "gruneisen_parameter": -0.1, "slope_cm-1_per_GPa": 0.0, "kinetic_energy_and_motion": "O 60%, La 40%"}, {"frequency_cm-1": 122, "symmetry": "Au", "allowed_in": "infrared", "gruneisen_parameter": 2.2, "slope_cm-1_per_GPa": 2.0, "kinetic_energy_and_motion": "La 66%, Ni 27%"}, {"frequency_cm-1": 137, "symmetry": "Ag", "allowed_in": "Raman", "gruneisen_parameter": 1.4, "slope_cm-1_per_GPa": 1.4, "kinetic_energy_and_motion": "La 90%"}, {"frequency_cm-1": 144, "symmetry": "Bu", "allowed_in": "infrared", "gruneisen_parameter": 1.7, "slope_cm-1_per_GPa": 1.9, "kinetic_energy_and_motion": "Ni 49%, La 36%, O 15%"}, {"frequency_cm-1": 145, "symmetry": "Bg", "allowed_in": "Raman", "gruneisen_parameter": -0.1, "slope_cm-1_per_GPa": -0.1, "kinetic_energy_and_motion": "La 64%, O 36%"}, {"frequency_cm-1": 153, "symmetry": "Bu", "allowed_in": "infrared", "gruneisen_parameter": 0.8, "slope_cm-1_per_GPa": 1.0, "kinetic_energy_and_motion": "Ni 57%, O 28%, La 15%"}, {"frequency_cm-1": 154, "symmetry": "Ag", "allowed_in": "Raman", "gruneisen_parameter": 0.5, "slope_cm-1_per_GPa": 0.6, "kinetic_energy_and_motion": "La 91%"}, {"frequency_cm-1": 154, "symmetry": "Au", "allowed_in": "infrared", "gruneisen_parameter": 1.4, "slope_cm-1_per_GPa": 1.7, "kinetic_energy_and_motion": "Ni 61%, O 24%, La 15%"}, {"frequency_cm-1": 159, "symmetry": "Bg", "allowed_in": "Raman", "gruneisen_parameter": -0.4, "slope_cm-1_per_GPa": -0.5, "kinetic_energy_and_motion": "La 66%, O 34%"}, {"frequency_cm-1": 161, "symmetry": "Au", "allowed_in": "infrared", "gruneisen_parameter": 0.8, "slope_cm-1_per_GPa": 0.9, "kinetic_energy_and_motion": "Ni 51%, La 31%, O 19%"}, {"frequency_cm-1": 162, "symmetry": "Bu", "allowed_in": "infrared", "gruneisen_parameter": 1.5, "slope_cm-1_per_GPa": 1.8, "kinetic_energy_and_motion": "Ni 41%, La 40%, O 19%"}, {"frequency_cm-1": 186, "symmetry": "Au", "allowed_in": "infrared", "gruneisen_parameter": -0.18, "slope_cm-1_per_GPa": -0.2, "kinetic_energy_and_motion": "Ni 92%"}, {"frequency_cm-1": 190, "symmetry": "Ag", "allowed_in": "Raman", "gruneisen_parameter": -0.75, "slope_cm-1_per_GPa": -1.1, "kinetic_energy_and_motion": "O 81%, La 19%"}, {"frequency_cm-1": 200, "symmetry": "Bu", "allowed_in": "infrared", "gruneisen_parameter": 2.21, "slope_cm-1_per_GPa": 3.4, "kinetic_energy_and_motion": "Ni 88%"}, {"frequency_cm-1": 208, "symmetry": "Bg", "allowed_in": "Raman", "gruneisen_parameter": 0.37, "slope_cm-1_per_GPa": 0.6, "kinetic_energy_and_motion": "O 88%"}, {"frequency_cm-1": 213, "symmetry": "Bu", "allowed_in": "infrared", "gruneisen_parameter": 0.83, "slope_cm-1_per_GPa": 1.4, "kinetic_energy_and_motion": "O 66%, Ni 25%"}, {"frequency_cm-1": 225, "symmetry": "Au", "allowed_in": "infrared", "gruneisen_parameter": 2.44, "slope_cm-1_per_GPa": 4.2, "kinetic_energy_and_motion": "Ni 72%, O 21%"}, {"frequency_cm-1": 233, "symmetry": "Bu", "allowed_in": "infrared", "gruneisen_parameter": 1.92, "slope_cm-1_per_GPa": 3.4, "kinetic_energy_and_motion": "Ni 72%, O 22%"}, {"frequency_cm-1": 234, "symmetry": "Ag", "allowed_in": "Raman", "gruneisen_parameter": 0.66, "slope_cm-1_per_GPa": 1.2, "kinetic_energy_and_motion": "O 93%"}, {"frequency_cm-1": 239, "symmetry": "Au", "allowed_in": "infrared", "gruneisen_parameter": 2.74, "slope_cm-1_per_GPa": 5.0, "kinetic_energy_and_motion": "Ni 65%, O 19%, La 16%"}, {"frequency_cm-1": 259, "symmetry": "Au", "allowed_in": "infrared", "gruneisen_parameter": 0.66, "slope_cm-1_per_GPa": 1.3, "kinetic_energy_and_motion": "O 71%, Ni 25%"}, {"frequency_cm-1": 260, "symmetry": "Bu", "allowed_in": "infrared", "gruneisen_parameter": 1.54, "slope_cm-1_per_GPa": 3.0, "kinetic_energy_and_motion": "Ni 56%, O 35%"}, {"frequency_cm-1": 274, "symmetry": "Ag", "allowed_in": "Raman", "gruneisen_parameter": -0.39, "slope_cm-1_per_GPa": -0.8, "kinetic_energy_and_motion": "O 100%"}, {"frequency_cm-1": 299, "symmetry": "Bu", "allowed_in": "infrared", "gruneisen_parameter": 0.49, "slope_cm-1_per_GPa": 1.1, "kinetic_energy_and_motion": "O 69%, Ni 31%"}, {"frequency_cm-1": 309, "symmetry": "Bg", "allowed_in": "Raman", "gruneisen_parameter": 0.92, "slope_cm-1_per_GPa": 2.1, "kinetic_energy_and_motion": "O 69%, La 31%"}, {"frequency_cm-1": 311, "symmetry": "Au", "allowed_in": "infrared", "gruneisen_parameter": 0.91, "slope_cm-1_per_GPa": 2.2, "kinetic_energy_and_motion": "O 76%, Ni 23%"}, {"frequency_cm-1": 334, "symmetry": "Bg", "allowed_in": "Raman", "gruneisen_parameter": 0.13, "slope_cm-1_per_GPa": 0.3, "kinetic_energy_and_motion": "O 99%"}, {"frequency_cm-1": 336, "symmetry": "Bu", "allowed_in": "infrared", "gruneisen_parameter": 0.32, "slope_cm-1_per_GPa": 0.8, "kinetic_energy_and_motion": "O 88%"}, {"frequency_cm-1": 337, "symmetry": "Ag", "allowed_in": "Raman", "gruneisen_parameter": 1.15, "slope_cm-1_per_GPa": 3.0, "kinetic_energy_and_motion": "O 100%"}, {"frequency_cm-1": 353, "symmetry": "Au", "allowed_in": "infrared", "gruneisen_parameter": 1.63, "slope_cm-1_per_GPa": 4.3, "kinetic_energy_and_motion": "O 54%, Ni 46%"}, {"frequency_cm-1": 386, "symmetry": "Au", "allowed_in": "infrared", "gruneisen_parameter": 0.24, "slope_cm-1_per_GPa": 0.7, "kinetic_energy_and_motion": "O 77%, Ni 22%"}, {"frequency_cm-1": 397, "symmetry": "Au", "allowed_in": "infrared", "gruneisen_parameter": 0.85, "slope_cm-1_per_GPa": 2.6, "kinetic_energy_and_motion": "O 73%, Ni 27%"}, {"frequency_cm-1": 403, "symmetry": "Bu", "allowed_in": "infrared", "gruneisen_parameter": 0.17, "slope_cm-1_per_GPa": 0.5, "kinetic_energy_and_motion": "O 81%, Ni 17%"}, {"frequency_cm-1": 430, "symmetry": "Ag", "allowed_in": "Raman", "gruneisen_parameter": 0.49, "slope_cm-1_per_GPa": 1.6, "kinetic_energy_and_motion": "O 100%"}, {"frequency_cm-1": 435, "symmetry": "Bu", "allowed_in": "infrared", "gruneisen_parameter": 0.24, "slope_cm-1_per_GPa": 0.8, "kinetic_energy_and_motion": "O 87%"}, {"frequency_cm-1": 468, "symmetry": "Au", "allowed_in": "infrared", "gruneisen_parameter": 0.56, "slope_cm-1_per_GPa": 2.0, "kinetic_energy_and_motion": "O 85%"}, {"frequency_cm-1": 498, "symmetry": "Bg", "allowed_in": "Raman", "gruneisen_parameter": 1.47, "slope_cm-1_per_GPa": 5.6, "kinetic_energy_and_motion": "O 100%; stretches Ni–O"}, {"frequency_cm-1": 517, "symmetry": "Ag", "allowed_in": "Raman", "gruneisen_parameter": 2.25, "slope_cm-1_per_GPa": 8.8, "kinetic_energy_and_motion": "O 100%; stretches Ni–O"}, {"frequency_cm-1": 527, "symmetry": "Bg", "allowed_in": "Raman", "gruneisen_parameter": 1.41, "slope_cm-1_per_GPa": 5.6, "kinetic_energy_and_motion": "O 100%; stretches Ni–O"}, {"frequency_cm-1": 560, "symmetry": "Bu", "allowed_in": "infrared", "gruneisen_parameter": 2.31, "slope_cm-1_per_GPa": 9.8, "kinetic_energy_and_motion": "O 73%, Ni 27%; stretches Ni–O"}, {"frequency_cm-1": 568, "symmetry": "Au", "allowed_in": "infrared", "gruneisen_parameter": 2.24, "slope_cm-1_per_GPa": 9.7, "kinetic_energy_and_motion": "O 74%, Ni 26%; stretches Ni–O"}, {"frequency_cm-1": 580, "symmetry": "Bg", "allowed_in": "Raman", "gruneisen_parameter": 1.88, "slope_cm-1_per_GPa": 8.3, "kinetic_energy_and_motion": "O 99%; stretches Ni–O"}, {"frequency_cm-1": 582, "symmetry": "Bu", "allowed_in": "infrared", "gruneisen_parameter": 1.9, "slope_cm-1_per_GPa": 8.4, "kinetic_energy_and_motion": "O 76%, Ni 23%; stretches Ni–O"}, {"frequency_cm-1": 584, "symmetry": "Au", "allowed_in": "infrared", "gruneisen_parameter": 1.8, "slope_cm-1_per_GPa": 8.0, "kinetic_energy_and_motion": "O 76%, Ni 24%; stretches Ni–O"}, {"frequency_cm-1": 622, "symmetry": "Ag", "allowed_in": "Raman", "gruneisen_parameter": 1.61, "slope_cm-1_per_GPa": 7.6, "kinetic_energy_and_motion": "O 100%; stretches Ni–O"}, {"frequency_cm-1": 672, "symmetry": "Bu", "allowed_in": "infrared", "gruneisen_parameter": 1.92, "slope_cm-1_per_GPa": 9.8, "kinetic_energy_and_motion": "O 84%, Ni 16%; stretches Ni–O"}, {"frequency_cm-1": 673, "symmetry": "Bg", "allowed_in": "Raman", "gruneisen_parameter": 1.49, "slope_cm-1_per_GPa": 7.6, "kinetic_energy_and_motion": "O 100%; stretches Ni–O"}], "bulk_modulus_GPa": 132, "percent_change_of_axes_for_1_percent_of_volume": {"a": 0.18, "b": 0.47, "c": 0.37}}, "ground_state": {"method": "r²SCAN+U", "program": "dft", "energy_above_hull_meV_per_atom": 92, "magnetic_order": "antiferromagnetic"}, "notes_on_the_results": {"notes": ["A separate calculation of its harmonic spectrum, by frozen waves, found no imaginary mode at its own wavevectors.", "The remaining notes are on the crystal's structure and ground state.", "Another structure of this formula, one from the Materials Project in space group Ima2, lies 15 meV per atom below the crystal."]}, "run_times": {"this_property": ["r²SCAN+U relaxation in a fixed cell, 9 runs (18 atoms, 192 k-points, spin-polarised): from 74 s (2 steps) to 2.6 min (3 steps) on 16 vCPUs, summing to 17 min.", "r²SCAN+U finite-difference Γ-point phonons with their ground state, 3 runs (18 atoms, 64 k-points, spin-polarised): 45 to 62 min each on 16 vCPUs (AMD EPYC), summing to 2.6 h.", "Together these used 46 vCPU-hours."]}}